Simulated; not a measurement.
{"formula": "Ca2InGa7", "space_group": "P-4m2", "property": "Bader charges", "method": {"name": "r²SCAN, with Bader's analysis of the density", "program": "our DFT code", "known_error": "In our tests on over 100 crystals, our DFT code's and VASP's mean charges of an element differed by 0.01 e in the median, and by about 0.3 e at most, in perchlorates, where our DFT code's match a calculation with all the electrons."}, "notes": ["Sites are numbered by element in the order of the structure's list, and are given only where an element's atoms differ by 0.05 e or more.", "A Bader charge is not an oxidation state: in a salt it's usually smaller, and in an alloy it also counts how the atoms share the space.", "Our own script averages the atoms' charges, and gives any maximum of the density on a bond between two like atoms of a non-metal or metalloid to those atoms.", "Electrons between the atoms, as in an electride, count as an atom's unless the density has a maximum there."], "structure": {"cell": {"a": 4.4, "c": 10.777}, "sites": [["Ca", "2g", 0, 0.5, 0.2614], ["In", "1a", 0, 0, 0], ["Ga", "1b", 0.5, 0.5, 0], ["Ga", "1c", 0.5, 0.5, 0.5], ["Ga", "1d", 0, 0, 0.5], ["Ga", "2g", 0, 0.5, 0.6292], ["Ga", "2g", 0, 0.5, 0.8553]], "relaxed_in": "r²SCAN", "starting_structure": "a calculated one from the Alexandria database"}, "values": {"mean_charges_e": {"Ca": 1.42, "In": -0.09, "Ga": -0.39}, "charges_of_unlike_sites_e": {"Ga1": -0.25, "Ga2": -0.27, "Ga3": -0.27, "Ga4": -0.46, "Ga5": -0.52}, "mean_basin_volumes_Å3": {"Ca": 15.3, "In": 24.5, "Ga": 21.9}}, "ground_state": {"method": "r²SCAN", "program": "our DFT code", "energy_above_hull_meV_per_atom": 22, "magnetic_order": "none"}, "run_times": {"this_property": ["Our DFT code, r²SCAN single point with Bader charges (10 atoms, 432 k-points): 40 s on 4 vCPUs (AMD EPYC)."]}}